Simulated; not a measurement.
{"formula": "LaIr2Si2", "space_group": "I4/mmm", "property": "surface energy and work function", "of": {"face": "(1 0 1)", "termination": "Si, with Ir at 0.46 Å beneath it as cut"}, "method": {"name": "r²SCAN on a slab", "program": "dft", "known_error": "In our r²SCAN tests, work functions were 0.2 eV too low on average and up to 0.7 (37 faces of 16 crystals), and five elements' mean surface energies within 21% of measurement; compounds' are untested."}, "notes": ["The surface stress is rough: in our test on one face of a metal, it went from 0.8 to 1.9 N/m with the mesh and the thickness.", "The cut breaks 17.4 La–Si (3.21 Å), 8.7 Ir–Ir (2.92 Å), 8.7 Ir–Si (2.41 Å) and 8.7 La–Ir (3.31 Å) bonds per nm², for the two new faces together.", "The slab is bare and stoichiometric. A learned potential (PET-OMat) chose its cut and starting positions, from which r²SCAN relaxed it. A reconstruction may have been missed, and no other thickness was tried.", "The values leave out spin–orbit coupling."], "structure": {"cell": {"a": 4.127, "c": 10.37}, "sites": [["La", "2a", 0, 0, 0], ["Ir", "4d", 0, 0.5, 0.25], ["Si", "4e", 0, 0, 0.3704]], "relaxed_in": "r²SCAN", "starting_structure": "a measured one from the Crystallography Open Database", "slab": {"atoms": 20, "thickness_A": 15.3, "surface_cell": {"a": 4.13, "b": 5.95, "gamma": 110.3}}}, "values": {"surface_energy_J_per_m2": 1.71, "work_function_eV": 4.75, "tensile_surface_stress_averaged_over_directions_N_per_m": 1.4, "outer_atoms_move_out_from_slab_middle_A": {"Si": 0.06}}, "ground_state": {"method": "r²SCAN", "program": "dft", "energy_above_hull_meV_per_atom": 0, "magnetic_order": "none"}, "run_times": {"this_property": ["The learned potential PET-OMat, first guess at the structure, which DFT may not use (5 atoms): 8 s on 4 vCPUs (AMD EPYC).", "The learned potential PET-OMat, screening and relaxations of candidate slabs, 3 runs (at most 112 atoms): from 28 s (1 face) to 91 s (13 faces) on 16 vCPUs (AMD EPYC), summing to 2.5 min.", "r²SCAN relaxation in a fixed cell, 4 runs (cell with vacuum): from 14 s (15 atoms, 81 k-points, 5 steps) to 63 s (30 atoms, 45 k-points, 5 steps) on 16 vCPUs (AMD EPYC), summing to 2.6 min.", "r²SCAN single point, 4 runs: from 32 s (5 atoms, 2,548 k-points) to 51 s (5 atoms, 2,450 k-points) on 4 vCPUs (AMD EPYC), summing to 2.7 min.", "r²SCAN single point, 4 runs: from 30 s (20 atoms, 196 k-points, cell with vacuum) to 59 s (30 atoms, 98 k-points, cell with vacuum) on 16 vCPUs (AMD EPYC), summing to 2.8 min.", "Together these used 2.3 vCPU-hours.", "These runs were for 4 cuts of its faces together."]}}